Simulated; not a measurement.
{"material": "Pm-3m LaMg(111) on P6/mmm NdGa₂(0001)", "family": "joints between two conductors", "design": {"substrate": "NdGa2", "film": "LaMg", "fit": 1}, "method": "One abrupt interface between two stoichiometric slabs in vacuum, at 0 K, with the film strained to the substrate. Indices are on the axes of each space group's standard setting. Each crystal was relaxed beforehand in r²SCAN+rVV10 in VASP. The learned potential PET-MAD ranked its faces and endings, and with D3 chose the arrangement, and but for magnetic metals and some other magnets set the film's thinning and inner displacements and each slab's far face, which DFT holds as they are. r²SCAN+rVV10 in our DFT code (PAW, 480 eV, dipole correction) relaxed up to 6 Å on each side of the interface, and the same atoms of each slab alone, for up to three pairs of endings. The values are those of the pair with the highest work of separation less the cost of its two cuts, which is the potential's less what the bare slabs gain in DFT.", "check_against_measurements": {"summary": "The works were compared with published values for 30 pairs. The 6 pairs of solid elements, whose values rest on estimated surface energies, were 0.27 J/m² off (root mean square), but the 24 of a metal on a carbide, nitride or boride, mostly measured as liquid drops and then raised by 28% (the median by which the solid metals' calculated surface energies exceed their liquids' measured surface tensions), were 1.3 J/m² too high on average, and their differences hardly beat predicting none (1.15 against 1.26 J/m²). The work functions of 41 faces, nearly all of elements, were 0.31 eV off, and 0.11 eV too low on average. Works between other compounds, and the distance, are unchecked. About a fifth of the library was added after this comparison: most of its magnets, ordered alloys and semimetals, every crystal of over 24 atoms, and those with Pr, Nd or a noble gas.", "properties": {"work of separation": {"bar": "missed, with an error in a change of 1.18 J/m², against a bar of 0.45 and 1.44 for predicting no change", "least_change_taken_as_resolved": "1.45 J/m²"}, "contact potential": {"bar": "missed, with an error in a change of 0.41 eV, against a bar of 0.30 and 0.82 for predicting no change", "least_change_taken_as_resolved": "0.45 eV"}}}, "warnings": ["The 4f electrons of Nd are held in the core, as for a trivalent atom, by pslibrary's PAW files with an added f projector that was set by agreement with VASP.", "Nothing tests how far the two crystals would react in time, or whether this interface could be grown. Other faces, endings or oxygen contents can give very different values."], "caution": "Some of these results are doubtful; see the notes after them.", "substrate": {"formula": "NdGa2", "space_group": "P6/mmm", "lattice_lengths_A": [4.232, 4.232, 4.293], "face": "(0001)", "cells_in_the_ending": 1, "outer_planes_before_relaxing": "Ga₂, Nd at 2.1 Å", "on_the_relaxed_bare_face": "each element's outermost atom lies at a depth of 0.0 Å for Ga and 1.9 Å for Nd", "bare_work_function_eV": 4.36}, "film": {"formula": "LaMg", "space_group": "Pm-3m", "lattice_lengths_A": [3.963, 3.963, 3.963], "face": "(111)", "cells_in_the_ending": 1, "outer_planes_before_relaxing": "La, Mg at 1.1 Å, La at 2.3 Å", "on_the_relaxed_bare_face": "each element's outermost atom lies at a depth of 0.0 Å for La and 1.0 Å for Mg", "note": "The lattice lengths are the unstrained crystal's, and the bare levels the strained film's.", "bare_work_function_eV": 2.49}, "fit": "4 cells of LaMg(111) on 7 of NdGa₂(0001), with [1-10] along [5-4-10], in 108.6 Å² and 111 atoms; the film is strained by −0.1% and −0.1% in the plane and +0.1% along its normal", "values": {"work_of_separation_J_per_m2": 2.39, "shortest_distance_across_A": 2.86, "contact_potential_eV": -1.88}, "standard_errors": {"work_of_separation_J_per_m2": 0.03, "contact_potential_eV": 0.47, "shortest_distance_across_A": 0.1}, "definitions": {"work_of_separation_J_per_m2": "The energy to part the interface into two relaxed slabs, with the film still strained.", "shortest_distance_across_A": "The shortest distance between an atom of the substrate and one of the film.", "contact_potential_eV": "The film's work function less the substrate's, on the bare faces that join.", "standard_errors": "Rough allowances for tied endings, a field in a slab, charge in r²SCAN's bands or a semimetal's gap on the k-mesh. They aren't statistical, and leave out the method's own error."}, "search": ["the learned potential PET-MAD, with D3's dispersion, relaxed 32 placings of 4 pairs of endings, and has a work of separation of 2.40 J/m² for this one", "NdGa₂ ends, before relaxing and in one cell of its face, in Ga₂, Nd at 2.1 Å", "LaMg ends, before relaxing and in one cell of its face, in La, Mg at 1.1 Å, La at 2.3 Å", "the potential has no spin, and was given La in place of Nd"], "other_endings": ["in the same DFT with LaMg ending in Mg, La at 1.1 Å, Mg at 2.3 Å, which ranks 0.06 J/m² behind: contact potential −0.93 eV and work of separation 2.33 J/m², with a bare work function of 3.43 eV for LaMg and Mg–Ga nearest across (its joined cell's furthest atom, of Mg, moved 2.26 Å; less sure, for a rearranged joined cell and a rearranged bare slab)", "in the same DFT with NdGa₂ ending in Nd, Ga₂ at 2.1 Å, which ranks 0.76 J/m² behind: contact potential −1.08 eV and work of separation 1.58 J/m², with a bare work function of 3.56 eV for NdGa₂ and La–Nd nearest across (its joined cell's furthest atom, of La, moved 0.68 Å)", "another pair of endings ties with the first, in this ranking or in the potential's alone, so its values could have come first"], "bonding": "shortest distance across 2.86 Å (Mg–Ga, the film's atom first); contacts within 1.17 times their covalent radii and 0.7 Å of both atoms' shortest: Mg–Ga 6.4 per nm² at 2.86–2.97 Å, La–Ga 24.9 per nm² at 2.97–3.76 Å", "structure": {"cell_A": [[-2.116, 10.995, 0.0], [-8.464, -7.33, 0.0], [0.0, 0.0, 38.4]], "symbols": "Nd Ga Ga Nd Ga Ga Nd Ga Ga Nd Ga Ga Nd Ga Ga Nd Ga Ga Nd Ga Ga Nd Ga Ga Nd Ga Ga Nd Ga Ga Nd Ga Ga Nd Ga Ga Nd Ga Ga Nd Ga Ga Nd Ga Ga Nd Ga Ga Nd Ga Ga Nd Ga Ga Nd Ga Ga Nd Ga Ga Nd Ga Ga Mg La Mg La Mg La Mg La Mg La Mg La Mg La Mg La Mg La Mg La Mg La Mg La Mg La Mg La Mg La Mg La Mg La Mg La Mg La Mg La Mg La Mg La Mg La Mg La", "substrate_atoms": 63, "positions_from_the_learned_potential_A": [[-6.35, -3.66, 6.81], [-6.34, -1.23, 8.78], [-4.23, -2.45, 8.76], [-6.34, -3.67, 11.11], [-6.35, -1.22, 13.32], [-4.23, -2.44, 13.32], [-6.38, -3.7, 15.62], [-6.32, -1.22, 17.63], [-4.24, -2.44, 17.66], [-8.46, 0.0, 6.81], [-8.46, 2.44, 8.78], [-6.34, 1.22, 8.76], [-8.46, -0.0, 11.11], [-8.46, 2.44, 13.32], [-6.35, 1.22, 13.32], [-8.38, 0.04, 15.55], [-8.6, 2.08, 18.42], [-6.32, 1.2, 17.67], [-4.23, 0.0, 6.81], [-4.23, 2.44, 8.78], [-2.11, 1.22, 8.76], [-4.22, -0.0, 11.11], [-4.23, 2.44, 13.32], [-2.12, 1.22, 13.32], [-4.22, -0.0, 15.54], [-4.22, 2.46, 17.55], [-2.13, 1.22, 17.69], [-6.35, 3.67, 6.81], [-6.34, 6.1, 8.78], [-4.23, 4.88, 8.76], [-6.34, 3.66, 11.11], [-6.35, 6.11, 13.32], [-4.23, 4.89, 13.32], [-6.36, 3.72, 15.59], [-6.25, 6.08, 18.06], [-4.08, 4.94, 18.06], [-10.58, 3.67, 6.81], [-8.46, -4.89, 8.78], [-8.46, 4.88, 8.76], [-10.57, 3.66, 11.11], [-8.46, -4.89, 13.32], [-8.46, 4.89, 13.32], [-8.41, -7.22, 15.55], [-8.47, -4.79, 18.01], [-8.47, 4.78, 18.03], [-2.11, 3.67, 6.81], [-2.11, 6.1, 8.78], [-8.46, -2.45, 8.76], [-2.11, 3.66, 11.11], [-2.12, 6.11, 13.32], [-8.46, -2.44, 13.32], [-2.09, 3.56, 15.49], [-2.11, 6.06, 17.02], [-8.58, -2.28, 18.19], [-4.23, 7.33, 6.81], [-2.11, -1.23, 8.78], [-2.11, 8.55, 8.76], [-4.22, 7.33, 11.11], [-2.12, -1.22, 13.32], [-2.12, 8.55, 13.32], [-4.32, 7.34, 15.54], [-2.15, -1.26, 17.82], [-2.15, 8.61, 17.26], [-4.15, 0.07, 31.59], [-4.15, 8.63, 30.68], [-5.21, -2.98, 29.78], [-4.15, 0.08, 28.45], [-4.15, 8.63, 27.31], [-5.2, -2.97, 26.21], [-4.14, 0.09, 25.06], [-4.16, 8.71, 23.68], [-5.1, -3.07, 22.76], [-4.13, 0.26, 20.09], [-4.94, 8.4, 20.3], [-6.18, -3.43, 19.75], [-5.21, 5.57, 31.59], [-3.09, 3.13, 30.68], [-6.26, 2.52, 29.78], [-5.21, 5.58, 28.45], [-3.09, 3.14, 27.31], [-6.26, 2.53, 26.21], [-5.2, 5.58, 25.06], [-3.21, 3.06, 23.62], [-6.44, 2.52, 22.87], [-4.92, 5.41, 21.65], [-2.63, 3.23, 19.83], [-6.2, 3.37, 19.76], [-8.38, -3.59, 31.59], [-8.38, 4.96, 30.68], [-0.97, 0.69, 29.78], [-8.38, -3.58, 28.45], [-8.38, 4.97, 27.31], [-0.97, 0.7, 26.21], [-8.38, -3.58, 25.06], [-8.36, 5.03, 24.15], [-0.88, 0.81, 22.88], [-8.5, -3.33, 21.7], [-8.41, 4.91, 21.19], [-0.29, 0.03, 19.8], [-9.44, 1.9, 31.59], [-7.32, -0.54, 30.68], [-2.03, 6.19, 29.78], [-9.44, 1.91, 28.45], [-7.32, -0.53, 27.31], [-2.03, 6.19, 26.21], [-9.43, 1.92, 25.06], [-7.22, -0.61, 23.69], [-2.04, 6.18, 23.09], [-9.59, 1.74, 21.78], [-7.36, -0.2, 20.15], [-2.15, 6.87, 19.85]], "relaxed_positions_A": [[-6.35, -3.66, 6.81], [-6.34, -1.23, 8.78], [-4.23, -2.45, 8.76], [-6.34, -3.67, 11.11], [-6.35, -1.22, 13.32], [-4.23, -2.44, 13.32], [-6.37, -3.69, 15.52], [-6.35, -1.21, 17.45], [-4.24, -2.41, 17.53], [-8.46, 0.0, 6.81], [-8.46, 2.44, 8.78], [-6.34, 1.22, 8.76], [-8.46, -0.0, 11.11], [-8.46, 2.44, 13.32], [-6.35, 1.22, 13.32], [-8.41, 0.02, 15.43], [-8.55, 2.22, 18.09], [-6.33, 1.2, 17.5], [-4.23, 0.0, 6.81], [-4.23, 2.44, 8.78], [-2.11, 1.22, 8.76], [-4.22, -0.0, 11.11], [-4.23, 2.44, 13.32], [-2.12, 1.22, 13.32], [-4.23, -0.01, 15.42], [-4.22, 2.44, 17.42], [-2.13, 1.21, 17.5], [-6.35, 3.67, 6.81], [-6.34, 6.1, 8.78], [-4.23, 4.88, 8.76], [-6.34, 3.66, 11.11], [-6.35, 6.11, 13.32], [-4.23, 4.89, 13.32], [-6.34, 3.7, 15.51], [-6.29, 6.09, 17.73], [-4.11, 4.93, 17.86], [-10.58, 3.67, 6.81], [-8.46, -4.89, 8.78], [-8.46, 4.88, 8.76], [-10.57, 3.66, 11.11], [-8.46, -4.89, 13.32], [-8.46, 4.89, 13.32], [-8.44, -7.28, 15.47], [-8.46, -4.82, 17.66], [-8.47, 4.82, 17.81], [-2.11, 3.67, 6.81], [-2.11, 6.1, 8.78], [-8.46, -2.45, 8.76], [-2.11, 3.66, 11.11], [-2.12, 6.11, 13.32], [-8.46, -2.44, 13.32], [-2.1, 3.57, 15.4], [-2.11, 6.05, 16.91], [-8.59, -2.32, 18.01], [-4.23, 7.33, 6.81], [-2.11, -1.23, 8.78], [-2.11, 8.55, 8.76], [-4.22, 7.33, 11.11], [-2.12, -1.22, 13.32], [-2.12, 8.55, 13.32], [-4.31, 7.34, 15.43], [-2.15, -1.24, 17.62], [-2.15, 8.58, 17.2], [-4.11, 0.09, 31.56], [-4.11, 8.64, 30.64], [-5.16, -2.96, 29.74], [-4.11, 0.1, 28.41], [-4.11, 8.65, 27.27], [-5.16, -2.95, 26.17], [-4.1, 0.1, 25.02], [-4.18, 8.76, 23.61], [-5.11, -3.11, 22.69], [-4.13, 0.28, 20.03], [-4.99, 8.38, 20.1], [-6.2, -3.42, 19.61], [-5.17, 5.59, 31.56], [-3.05, 3.15, 30.64], [-6.22, 2.54, 29.74], [-5.17, 5.6, 28.41], [-3.05, 3.16, 27.27], [-6.22, 2.55, 26.17], [-5.16, 5.6, 25.02], [-3.15, 3.03, 23.57], [-6.41, 2.56, 22.8], [-4.89, 5.39, 21.58], [-2.53, 3.21, 19.6], [-6.17, 3.38, 19.63], [-8.34, -3.57, 31.56], [-8.34, 4.98, 30.64], [-0.93, 0.71, 29.74], [-8.34, -3.56, 28.41], [-8.34, 4.99, 27.27], [-0.93, 0.72, 26.17], [-8.34, -3.56, 25.02], [-8.32, 5.02, 24.07], [-0.83, 0.83, 22.81], [-8.46, -3.31, 21.64], [-8.4, 4.94, 21.1], [-0.29, 0.01, 19.66], [-9.4, 1.92, 31.56], [-7.28, -0.52, 30.64], [-1.99, 6.2, 29.74], [-9.4, 1.93, 28.41], [-7.28, -0.51, 27.27], [-1.99, 6.21, 26.17], [-9.39, 1.94, 25.02], [-7.14, -0.54, 23.6], [-2.01, 6.2, 23.08], [-9.59, 1.74, 21.68], [-7.38, -0.14, 19.93], [-2.2, 6.75, 19.79]], "largest_force_eV_per_A": 0.049}, "notes_on_the_results": {"warnings": ["The joined cell has rearranged, moving an atom of La in LaMg by 1.6 Å, and another search could end elsewhere."]}, "run_times": ["structure search with the learned potential PET-MAD and D3 (111 atoms): 148 s on 16 vCPUs (AMD EPYC).", "r²SCAN+rVV10 relaxation of a slab in our DFT code, 4 runs (63 to 111 atoms): 340 to 2,496 s each on 16 vCPUs (AMD EPYC).", "r²SCAN+rVV10 single point of a slab in our DFT code, 4 runs (63 to 111 atoms): 508 to 3,416 s each on 16 vCPUs (AMD EPYC, Intel Xeon).", "r²SCAN+rVV10 relaxation of a slab in our DFT code, 3 runs (48 to 111 atoms): 92 to 714 s each on 16 vCPUs (AMD EPYC, Intel Xeon).", "r²SCAN+rVV10 single point of a slab in our DFT code, 3 runs (48 to 111 atoms): 76 to 792 s each on 16 vCPUs (Intel Xeon)."]}